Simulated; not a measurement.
{"step": "SiHOC(CH3)(CHC(CH3)(O))* → SiOC(CH3)(CHC(CH3)(O))* + H*", "face": "Ir(100)", "about": "Part of a network of reactions for the thermal atomic layer deposition of Ir on itself. The slab was cut from the crystal at rev-vdW-DF2's lattice (a = 3.859 Å), and is 7.7 Å thick, with its lowest 60% of atoms held. In rev-vdW-DF2 its surface energy is 22% above that of the lowest face that was tried, (111). In rev-vdW-DF2's tests of this slab with Cl, CO and an adatom, a finer k-mesh than the energies' moved an energy of adsorption by up to 0.009 eV (0.5%), a wider cell (where the site was the same) by 0.02 eV (0.9%), and more held layers by 0.06 eV (3.3%), where the percentages are of those energies' mean size. This face is as it was cut. A real clean Ir(100) takes on a denser, nearly hexagonal top layer, which many adsorbates undo, and which wasn't calculated.", "method": "Plane-wave PAW DFT in our DFT code. rev-vdW-DF2 made the structures and vibrations, from starts that learned potentials proposed, and r²SCAN+rVV10, optB88-vdW and RPBE are single points on those structures. optB88-vdW is close kin to rev-vdW-DF2, so their agreement shows little, and RPBE has no dispersion, so it binds large fragments too weakly. A star marks what is adsorbed. Each fragment is alone in its cell on a clean face, where a film that grows is crowded and rough. Energies are electronic, with no zero-point energy unless they say so. The slab is Ir80, with its lowest 48 atoms held, in a cell of 1.19 nm² by 25 Å, with a dipole correction. Its k-mesh is 2×2 shifted for structures and 3×3 shifted for energies, which are extrapolated from a Gaussian smearing of 0.2 eV. Each energy had a search for lower electronic states. rev-vdW-DF2's also tested for a magnet, and the other methods have spin only where it found one. Wavenumbers are with the slab held still, so by the reduced mass the stretch of a bond to one of its atoms is too low, by up to about half where that atom is much the lighter. Reactants and products are each at their lowest found, and apart, from runs that aren't among those timed here. Atoms count as bonded within 1.22 times the sum of their covalent radii plus 0.1 Å, and hollows of different stacking aren't told apart.", "search": "The learned potential PET-MAD began 36 scans and 80 guesses with the bonds half made, and refined the lowest. A second search began from a low pose of SiHOC(CH3)(CHC(CH3)(O))* that DFT had relaxed, and DFT also tried pulling that apart. DFT tried 1 of the lowest paths, and a lower one may exist. Moves between sites and conformers are taken to be faster than the step. One calculator jumped between all these structures, which is the likely cause of any warning on its trajectory's energy.", "known_errors": ["Against 15 barriers of small molecules on Ru, Rh, Ir and NiAl, derived from measurements (three are those of functionals that match molecular beams, one of them RPBE), the mean absolute error was 0.41 eV (46% of the mean size) in rev-vdW-DF2, 0.50 (55%) in r²SCAN+rVV10, 0.35 (39%) in optB88-vdW and 0.16 (18%) in RPBE. On average rev-vdW-DF2 put the 7 from the gas 0.56 eV (77%) too low, the 5 splittings on the surface 0.29 eV (31%) too low and the 3 recombinations 0.28 eV (22%) too high. In rev-vdW-DF2, 29 differences between them of over 0.2 eV (0.87 on average) were 58% off, and 86% had the right sign. So rev-vdW-DF2 missed our pass mark (0.2 eV and 25%, with differences under 50% off and 85% right in sign). RPBE met it. Trends between faces are barely tested. No measured case had a halogen, a precursor or a large ligand, or was on Mo or a silicide.", "A random 162 steps were searched again on PET-MAD alone, about three times as hard and from another seed. In rev-vdW-DF2 its top was over 0.1 eV lower (about 14% of a typical barrier) in 24, and that much higher in 11. Only 10 of the lower ones were converged saddles that lead to the products, and those were at most 0.5 eV lower.", "As a test of the program alone, VASP made r²SCAN+rVV10 single points on the same structures for 1099 steps of smaller fragments without spin. Its barriers differed from our DFT code's by a mean 0.004 eV (0.6% of their mean size), and by at most 0.03."], "outcome": "On the lowest proposed path DFT found no saddle, and its start relaxed straight to the products. The top is no stationary point: DFT relaxed it with its reacting coordinates held where PET-MAD's path was highest, and with springs on any other bond within the adsorbate that was about to part.", "top_above_the_reactants_eV": {"r²SCAN+rVV10": 0.39, "optB88-vdW": 0.63, "RPBE": 0.45}, "reaction_energy_eV": {"rev-vdW-DF2": -0.42, "r²SCAN+rVV10": -0.51, "optB88-vdW": -0.28, "RPBE": -0.62, "range": "0.34 eV, 74% of their mean size (0.23 eV without RPBE)", "signs": "agree"}, "rates": {"about": "By transition-state theory, at kT/h over the highest in free energy of the top and the two sides, with no tunnelling, diffusion or count of equivalent paths. Where two fragments meet, a constant is per site, and is to be multiplied by both coverages. The adsorbate's atoms vibrate harmonically on a rigid slab, with imaginary modes and those under 50 cm⁻¹ raised to that, which understates the entropy of what is loosely bound.", "°C": [200, 300, 400], "forward": {"rev-vdW-DF2_zero_point_change_to_the_top_eV": -0.04, "rev-vdW-DF2_prefactor_over_the_top_at_300_°C_per_s": "4.3e+13", "log10_rate_constant_per_s": {"rev-vdW-DF2": [8.4, 9.4, 10.0], "r²SCAN+rVV10": [9.8, 10.5, 11.0], "optB88-vdW": [7.3, 8.4, 9.2], "RPBE": [9.2, 10.1, 10.6], "range": [2.5, 2.1, 1.8], "range_without_RPBE": [2.5, 2.1, 1.8]}}, "backward": {"rev-vdW-DF2_zero_point_change_to_the_top_eV": 0.04, "rev-vdW-DF2_prefactor_over_the_top_at_300_°C_per_s": "3.1e+13", "log10_rate_constant_per_s": {"rev-vdW-DF2": [3.0, 4.8, 6.2], "r²SCAN+rVV10": [3.4, 5.2, 6.5], "optB88-vdW": [3.3, 5.1, 6.4], "RPBE": [1.7, 3.8, 5.2], "range": [1.7, 1.4, 1.3], "range_without_RPBE": [0.4, 0.4, 0.3]}}}, "in_rev-vdW-DF2": {"apart": {"SiHOC(CH3)(CHC(CH3)(O))*": "C to 1 Ir (×2); O to 1 Ir; C to 2 Ir; Si to 2 Ir", "SiOC(CH3)(CHC(CH3)(O))*": "C to 1 Ir (×2); O to 1 Ir; Si to 4 Ir", "H*": "H to 2 Ir"}, "along_the_path": {"top": {"eV_against_the_top_on_the_structures_mesh": 0.0, "parting_Si15–H16_Å": 1.57, "bonded": "C to 1 Ir (×2); O to 2 Ir; Si to 4 Ir; H to 1 Ir"}, "after": {"eV_against_the_top_on_the_structures_mesh": -0.72, "parting_Si15–H16_Å": 3.15, "bonded": "C to 1 Ir (×2); O to 2 Ir; Si to 4 Ir; H to 2 Ir"}}, "at_the_top": {"bonds_to_the_slab_Å": {"C5–Ir(s)": [2.25], "O6–Ir(s)": [2.13, 2.23], "C7–Ir(s)": [2.25], "Si15–Ir(s)": [2.38, 2.39, 2.41, 2.47], "H16–Ir(s)": [1.69]}, "own_bonds_Å": {"C1–C5": 1.51, "C5–O6": 1.36, "C5–C7": 1.5, "C7–C9": 1.43, "C9–C10": 1.48, "C9–O14": 1.33, "O14–Si15": 1.76, "Si15–H16": 1.57}, "bader_charge_e": 0.46, "bader_charges_e": {"C1": 0.04, "C5": 0.5, "O6": -0.96, "C7": -0.13, "C9": 0.65, "C10": 0.01, "O14": -1.31, "Si15": 1.8}, "work_function_eV": {"clean": 5.81, "with_it": 4.6}, "d_band_centre_of_the_bonded_atoms_when_clean_eV": -2.02, "largest_move_of_a_slab_atom_Å": 0.17, "wavenumbers_cm-1": "285i 50 84 98 120 137 190 206 218 228 265 298 314 324 373 398 457 491 495 542 646 752 882 906 964 970 993 1003 1126 1158 1209 1288 1319 1349 1355 1390 1414 1417 1424 1526 1727 2777 2814 2921 3000 3013 3050 3063", "structure_Å": "C1 0.00 0.00 3.11; H2 -0.63 -0.90 3.05; H3 -0.12 0.45 4.11; H4 1.05 -0.29 2.97; C5 -0.41 1.01 2.06; O6 0.56 1.90 1.71; C7 -1.80 1.57 2.12; H8 -1.72 2.68 2.14; C9 -2.87 1.13 2.96; C10 -3.75 2.12 3.63; H11 -3.22 3.04 3.92; H12 -4.27 1.66 4.48; H13 -4.52 2.40 2.88; O14 -3.29 -0.13 3.03; Si15 -3.56 -0.84 1.44; H16 -2.51 -1.96 1.76; Ir(s) 0.54 0.50 0.10; Ir(s) 0.51 3.41 0.08; Ir(s) -2.21 0.66 0.11; Ir(s) -2.15 -2.22 0.12; Ir(s) -4.99 -2.16 0.07; Ir(s) -4.97 0.61 0.02"}}, "run_times": ["a search for a fragment's poses with the learned potential PET-MAD (96 atoms): 1,140 s on 16 vCPUs (AMD EPYC).", "a search for a step's saddles with the learned potential PET-MAD, 2 runs (96 atoms): 1,471 to 3,453 s each on 16 vCPUs (Intel Xeon).", "rev-vdW-DF2 search for a saddle and its ends in our DFT code, with the learned potential PET-MAD choosing the steps, 3 runs (96 atoms): 1,010 to 1,891 s each on 16 vCPUs (Intel Xeon).", "rev-vdW-DF2 relaxation of a slab in our DFT code (80 atoms): 58 s on 16 vCPUs (Intel Xeon).", "rev-vdW-DF2 single point on a slab in our DFT code, with a search for lower electronic states, 3 runs (80 to 96 atoms): 29 to 641 s each on 16 vCPUs (AMD EPYC).", "r²SCAN+rVV10 single point on a slab in our DFT code, with a search for lower electronic states, 2 runs (80 to 96 atoms): 193 to 277 s each on 16 vCPUs (AMD EPYC).", "optB88-vdW single point on a slab in our DFT code, with a search for lower electronic states, 2 runs (80 to 96 atoms): 49 to 60 s each on 16 vCPUs (AMD EPYC).", "RPBE single point on a slab in our DFT code, with a search for lower electronic states, 2 runs (80 to 96 atoms): 56 to 58 s each on 16 vCPUs (AMD EPYC).", "rev-vdW-DF2 force constants of an adsorbate by finite differences in our DFT code, 3 runs (96 atoms): 712 to 1,471 s each on 16 vCPUs (AMD EPYC)."]}